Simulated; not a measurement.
{"formula": "Rb2Hg2CdSe4", "space_group": "C2/m", "property": "orbital make-up of the electronic states", "method": {"name": "r²SCAN+rVV10, with Löwdin's projections of the states", "program": "our DFT code", "known_error": "In our tests on 61 crystals, our DFT code and VASP agreed within 0.05 eV on a centre and 1 point on a share nine times in ten, but another choice of orbitals often changes a share by 10 to 60% of itself, and typically moves a centre by 0.1 eV, or by 0.3 for an early metal's d and 0.7 for a metal's p."}, "notes": ["Our DFT code projects the states on free atoms' orbitals, made orthogonal by Löwdin's method, and our own script averages over energy, so counts and shares are approximate.", "A shell's centre is the mean energy of the middle 80% of its filled states, over all its element's atoms, and its marks are the means around their 10% and 90% points. Its count includes its share of the bonds, so a formally empty shell has one too.", "In our tests against measurement (in arXiv:1505.05245 and arXiv:2007.11150), r²SCAN put the d states of Zn and Cd 1.6 to 3.2 eV too high.", "Energies are from the valence-band top, and states are counted down to −17 eV. A shell may have gaps between its marks, so its centre is a mean and needn't be a level. Weight in a distant band can pull a mark far out, and the centre too.", "The shares of the highest filled and the lowest empty state are means over any states that are degenerate with them. Those within 0.3 eV can differ, since a flatter band nearby can outweigh that state.", "These states are calculated without spin–orbit coupling, which would split Hg 5d, Rb 4p and Se 4p.", "The remaining notes are on the crystal's structure and ground state.", "Without spin–orbit coupling, a narrow gap in r²SCAN+rVV10 of a compound of Sb, Te, Hg or Tl can be too wide as well as too narrow."], "caution": "Some of these results are doubtful; see the notes after them.", "structure": {"cell": {"a": 16.949, "b": 4.168, "c": 7.798, "beta": 107.35}, "sites": [["Rb", "4i", 0.1238, 0, 0.549], ["Hg", "4i", 0.3358, 0, 1.0041], ["Cd", "2a", 0, 0, 0], ["Se", "4i", 0.2178, 0, 0.2104], ["Se", "4i", 0.4854, 0, 0.2281]], "relaxed_in": "r²SCAN+rVV10", "starting_structure": "a calculated one from the Alexandria database"}, "values": {"filled_shells": {"Rb 4p": {"electrons_per_atom": 6.0, "centre_eV": -10.9, "lower_mark_eV": -11.0, "upper_mark_eV": -10.8}, "Hg 5d": {"electrons_per_atom": 10.0, "centre_eV": -6.56, "lower_mark_eV": -6.9, "upper_mark_eV": -5.6}, "Cd 4d": {"electrons_per_atom": 10.0, "centre_eV": -8.28, "lower_mark_eV": -8.4, "upper_mark_eV": -8.1}, "Se 4p": {"electrons_per_atom": 5.1, "centre_eV": -1.9, "lower_mark_eV": -5.0, "upper_mark_eV": -0.5}}, "shares_within_0.3_eV_of_the_valence_band_top_percent": {"Se 4p": 92, "Hg 5d": 4, "Cd 4d": 2, "the rest": 2}, "shares_within_0.3_eV_of_the_conduction_band_bottom_percent": {"Se 4p": 28, "Hg 5d": 1, "the rest": 71}, "shares_of_the_highest_filled_state_percent": {"Se 4p": 95, "Cd 4d": 2, "Hg 5d": 1, "the rest": 2}, "shares_of_the_lowest_empty_state_percent": {"Se 4p": 22, "Hg 5d": 1, "the rest": 78}}, "ground_state": {"method": "r²SCAN+rVV10", "program": "our DFT code", "energy_above_hull_meV_per_atom": 44, "magnetic_order": "none"}, "notes_on_the_results": {"notes": ["The highest energy at which Rb 4p holds most of the states is −10.76 eV, and the next band begins 2.30 eV above that.", "The rest of the states lies in shells that aren't named, such as most elements' outer s, or in no orbital, as between the atoms. At the conduction-band bottom it is so large that the named shells are a poor description. Most metals' empty p shells aren't projected on, so their neighbours' counts and shares take in part of that weight."]}, "run_times": {"this_property": ["Our DFT code, r²SCAN+rVV10 single point with density of states (9 atoms, 144 k-points, 1,568-point k-mesh for the density of states): 94 s on 16 vCPUs (Intel Xeon)."]}}